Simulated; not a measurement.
{"formula": "CsNa2NpO5", "space_group": "Immm", "property": "refractive index and optical absorption", "method": {"name": "r²SCAN by independent particles, moved to HSE06's gap, without excitons, local fields, phonons or spin–orbit coupling", "program": "dft", "known_error": "In our tests on 54 crystals with direct gaps over 1.2 eV, it missed the refractive index measured below the gap by 3% on average, while Abbe numbers were about a quarter too high, and absorption near the edge was often only half the measured."}, "notes": ["The onsets share the error of HSE06's gap. In our three tests on gaps that end in an empty f level, HSE06 without spin–orbit coupling lay 0 to 1.1 eV above the measured optical gap.", "The remaining notes are on the crystal's structure and ground state.", "Where empty 5f levels set the gap, that in r²SCAN can be far narrower than a hybrid functional's, and we haven't tested it against measurement.", "With spin–orbit coupling a gap in r²SCAN is usually too narrow, so it needn't be nearer the real one than the gap without."], "caution": "Some of these results are doubtful; see the notes after them.", "structure": {"cell": {"a": 4.429, "b": 6.319, "c": 10.522}, "sites": [["Cs", "2a", 0, 0, 0], ["Na", "4j", 0.5, 0, 0.2731], ["Np", "2c", 0.5, 0.5, 0], ["O", "2d", 0.5, 0, 0.5], ["O", "8l", 0, 0.2118, 0.3676]], "relaxed_in": "r²SCAN", "starting_structure": "a calculated one from the Alexandria database"}, "values": {"refractive_index_at_long_wavelengths": 1.9, "electronic_permittivity": 3.62, "refractive_index_at_589_nm": 1.96, "refractive_index_at_589_nm_by_polarisation": {"along a": 1.94, "along b": 1.97, "along c": 1.97}, "birefringence_at_long_wavelengths": 0.051, "birefringence_at_589_nm": 0.032, "abbe_number": 19, "onset_of_direct_absorption_at_1_per_μm_eV": 3.39, "onset_above_band_gap_eV": 0.44, "onset_of_direct_absorption_at_10_per_μm_eV": 4.11, "direct_absorption_at_589_nm_per_μm": 0, "efficiency_of_an_ideal_solar_cell_0.5_μm_thick_by_direct_absorption_percent": 1.1}, "ground_state": {"method": "r²SCAN", "program": "dft", "energy_above_hull_meV_per_atom": 30, "magnetic_order": "none"}, "notes_on_the_results": {"notes": ["Every transition is moved up by 1.76 eV, which makes the least direct gap 3.02 eV, as in HSE06. The band gap in HSE06 is 2.96 eV, and without phonons nothing is absorbed between the two.", "The transition across r²SCAN's least direct gap, at Γ, is forbidden or nearly so: its Kane energy 2|p|²/m is under 0.01 eV. No transition at that point up to 3.0 eV higher has a mean Kane energy of 1 eV.", "Direct absorption that is under 1 per μm, but can still matter in a thick piece, begins at the least direct gap of 3.02 eV.", "Some polarisation reaches 1 per μm at 3.32 eV, but from 3.55 to 4.01 eV none does, and only at 4.11 eV do they all. By axis, it is first reached at 4.01 eV along a, 3.32 eV along b and 4.08 eV along c. In between, the strongest absorption falls back to 0.12 per μm, at 3.97 eV.", "Up to 10 eV, the mean ε₂, smoothed by 0.1 eV, has 6 peaks, of which the lowest in energy and the most prominent are 4.4 at 4.3 eV, 3.2 at 4.8 eV, 3.2 at 6.2 eV and 4.8 at 8.4 eV.", "Sunlight (AM1.5G) offers 2.1 mA/cm² above the band gap of 2.96 eV, of which a film 500 nm thick on a mirror, with no reflection at its front, absorbs 0.5 by direct transitions. With only the radiative loss of a perfect absorber with that gap, a film's efficiency would be 1.1%. That is as uncertain as the absorption near the edge.", "The shift exceeds the gap that it corrects, so the strength of the absorption near the edge is uncertain. With an empty 5f shell, the real absorption can begin far under HSE06's gap. UO₃'s begins about 1 eV under it (Wei et al., Chem. Sci. 16, 6744, 2025), and uranyl salts absorb from 2.5 eV (Skrodzki et al., Sci. Rep. 8, 11629, 2018), though our HSE06 gives UO₂F₂ a gap of 5.0 eV. If p, d or f levels of Np form a band edge, spin–orbit coupling mixes them, which can brighten a weak or forbidden transition, though not one that parity forbids, and can shrink the spread between polarisations. r²SCAN misplaces the f levels of Np, so the transitions from or to them are unreliable.", "Spin–orbit coupling, which is left out, narrows the least direct gap by 0.37 eV, and may move the onsets by as much. The Abbe number would be lower, with the edge so near to blue light. A solar cell's efficiency could be far from this one.", "A weaker band lies below the main absorption, and the onset at 1 per μm may be either's."]}, "run_times": {"this_property": ["HSE06 single point with band energies (9 atoms, 135 k-points, bands at 8 k-points): 77 s on 16 vCPUs (AMD EPYC).", "r²SCAN single point with independent-particle optics, 2 runs (9 atoms, 120 k-points): 20 s (1 k-point for the optics, 25 empty bands) and 4.6 min (43 empty bands, k·p interpolation between the k-points) on 4 vCPUs (Intel Xeon).", "Together these used 40 vCPU-minutes."]}}